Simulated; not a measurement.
{"film": "amorphous In₂O₃", "defect": "one added H", "method": "Plane-wave PAW DFT in VASP 6.6.1, with the potentials In_d, Ga_d_GW, Zn, O and H, at 450 eV, in a periodic amorphous cell of about 72 metal atoms, made self-consistent at the one k-point (¼, ¼, ¼). Each run begins with a rough one in PBEsol, which in a charged cell gives a BRMIX warning, as it starts from neutral atoms. Every run is a single point at a structure that r²SCAN relaxed in our DFT code, in a cell that a learned potential had quenched. A defect's structure is a minimum from a search about one site. It needn't be the lowest there, nor its charge the stable one. The cell has one defect for about 100 O, and a uniform background cancels any charge. Its O are matched to the perfect film's by the least movement, which also names any vacant site, and a distance from the defect is from the nearest of that site and its H. r²SCAN and LAK are meta-GGAs, and HSE06 is a screened hybrid. A quadrupole coupling, as NMR sees it, is C_Q = eQV_zz/h, where V_zz is the largest principal value in size of the electric field gradient at the nucleus, with the atoms at rest and no spin. η is that tensor's asymmetry, from 0 to 1, and near 1 the sign of C_Q means little. Q is 2.85783 for ²H, −25.58 for ¹⁷O, 772 for ¹¹⁵In, 107 for ⁷¹Ga and 122 for ⁶⁷Zn, in mb (Pyykkö, Mol. Phys. 116, 1328, 2018), the last good to 8%. The cores are frozen, so their polarisation is left out. The atoms described are any H, any hydroxyl's O, the nearest metal to any H on metal and, where electrons are trapped, the nearby metal or pair of metals whose spheres gain most s electrons in r²SCAN. Beside an H, those must also match the metals that hold the electrons in our DFT code. If that leaves no O or no metal, the most changed one is added, which is that within 4 Å whose 1s level the defect moves most, up or down. In, Ga and Zn count as bonded to O within 2.65, 2.35 and 2.5 Å, and to H within 2.45, 2.2 and 2.25, and H to O within 1.3.", "film's_making": "The film is modelled by 7 cubic, periodic and stoichiometric cells of 180 atoms, with no surface and no hydrogen of their own. A learned potential cooled each from a melt, at 30 K/ps from 1,900 to 700 K, at no pressure. Most compositions were cooled more slowly, but those like this one then tend to crystallise. 5 more of this film's cells were dropped for beginning to crystallise. r²SCAN relaxed the cells to zero pressure, though a cube keeps a shear stress of about 1 GPa, and aged them: it put a vacancy (neutral, and +2) or a proton at each O, or a hydride beside each metal atom, relaxed, undid that and relaxed again, and kept any form that was over 0.04 eV lower with no O–O or metal–metal bond. A wider search can still find lower ones. A sputtered or ALD film isn't made so, and its structure may differ.", "known_errors": "Against PySCF's r²SCAN with all electrons in 11 small molecules, the gradients at In, Ga and Zn were on average 10 to 12% too small with the usual potentials, and 2 to 4% with semicore ones, which free the next s and p shells. With either they were about 4% too small at O, and 3% too large at H. In four cells of amorphous InGaZnO₄, semicore potentials raised In's by 10%, Ga's by 9% and Zn's by 4%. No value here is corrected for that. In five defects' cells with the usual potentials, a cutoff of 600 eV or four k-points moved an element's in r²SCAN by under 1% on average. No larger cell was tried, and no second code has repeated a film.", "lab_check": "Against seven measured couplings of Zn, Ga and O in crystalline oxides and hydroxides, r²SCAN's median miss was 20%, which misses our bar of 15%, LAK's 20% and HSE06's 18%. r²SCAN's were 20 to 26% too small at three Ga, 43% at the one Zn, and up to 17% too large at three O. With semicore potentials, which we tried afterwards, its median miss was 18%. We found none at In or H, or in a film.", "series": "Quadrupole couplings: added H atoms in amorphous In₂O₃", "cell": {"name": "cell 3, site 100", "atoms_with_no_defect": "In72 O108", "side_Å": 13.46, "film's_density_g/cm³": 6.77}, "charge": "−1", "hydrogen_is": "a hydroxyl", "atoms_within_4_Å_of_the_defect_or_described_below,_by_their_numbers_in_this_cell,_xyz_in_Å": "H 180: 0.00 0.00 0.00; O 89: 0.65 0.15 -0.72; O 123: -1.92 0.06 0.13; O 131: -0.04 -0.26 2.24; In 57: 2.64 0.41 -0.16; In 18: -1.86 2.09 0.33; In 62: 0.29 -1.37 -2.54; In 29: -2.14 -0.80 2.01; O 165: 2.09 1.84 1.25; In 67: 0.40 1.93 -2.45; O 81: -0.97 0.30 -3.02; O 100: -1.52 -2.21 -1.78; In 51: -2.65 -0.40 -1.81; O 118: -0.32 3.16 -0.87; In 50: 1.73 -2.87 -0.60; O 146: -0.77 2.75 2.07; O 141: 2.20 0.94 -2.60; In 59: 1.39 -1.60 2.90; O 167: -1.63 -2.73 1.72; In 71: 0.91 3.66 0.96; In 54: -1.60 -3.55 -0.18; In 8: -0.39 1.27 3.68; O 77: -3.06 1.92 -1.65; O 116: 1.90 -3.17 1.47", "about_this_form": ["In r²SCAN this form's highest filled level lies over the conduction edge or within 0.3 eV of it, so in a larger cell the band may take its electrons.", "Its H is bonded as at charge +1, and metals nearby trap the two further electrons. Except in Ga-rich films with no In, such forms nearly always lie over their site's form at +1 in HSE06, even with the Fermi level at the conduction edge."], "nuclei": [{"nucleus": "²H of atom 180", "is": "a hydroxyl's H", "neighbours_(and_how_many_O_each_metal_has)": "nearest O at 0.982 and 1.92 Å; its O has In at 2.09 Å (5 O), In at 2.40 Å (4 O), In at 2.49 Å (6 O)", "C_Q_MHz": {"r²SCAN": 0.247, "LAK": 0.246, "HSE06": 0.249}, "η": {"r²SCAN": 0.02, "LAK": 0.03, "HSE06": 0.02}}, {"nucleus": "¹⁷O of atom 89", "is": "a hydroxyl's O", "neighbours_(and_how_many_O_each_metal_has)": "In at 2.09 Å (5 O), In at 2.40 Å (4 O), In at 2.49 Å (6 O); H at 0.982 Å", "from_the_defect_Å": 0.98, "in_the_perfect_film": "In at 2.04 Å (4 O), In at 2.09 Å (5 O), In at 2.14 Å (4 O)", "moved_from_there_Å": 1.46, "in_the_perfect_film_in_r²SCAN": {"C_Q_MHz": 5.06, "η": 0.59}, "C_Q_MHz": {"r²SCAN": -4.67, "LAK": -4.95, "HSE06": -4.82}, "η": {"r²SCAN": 0.82, "LAK": 0.75, "HSE06": 0.92}}, {"nucleus": "¹¹⁵In of atom 50", "is": "a metal with a share of the trapped electrons", "neighbours": "O at 2.10, 2.16 and 2.19 Å; nearest metal In at 2.85 Å", "from_the_defect_Å": 3.41, "in_the_perfect_film": "O at 2.04, 2.05, 2.09 and 2.14 Å; nearest metal In at 3.18 Å", "moved_from_there_Å": 0.38, "s_electrons_gained_in_r²SCAN": 0.16, "in_the_perfect_film_in_r²SCAN": {"C_Q_MHz": -207, "η": 0.61}, "C_Q_MHz": {"r²SCAN": -233, "LAK": -241, "HSE06": -250}, "η": {"r²SCAN": 0.88, "LAK": 0.8, "HSE06": 0.83}}, {"nucleus": "¹¹⁵In of atom 62", "is": "a metal with a share of the trapped electrons", "neighbours": "O at 2.07, 2.13, 2.14 and 2.40 Å; nearest metal In at 2.85 Å", "from_the_defect_Å": 2.9, "in_the_perfect_film": "O at 2.03, 2.10, 2.12 and 2.14 Å; nearest metal In at 3.15 Å", "moved_from_there_Å": 0.2, "s_electrons_gained_in_r²SCAN": 0.06, "in_the_perfect_film_in_r²SCAN": {"C_Q_MHz": -306, "η": 0.46}, "C_Q_MHz": {"r²SCAN": 342, "LAK": 343, "HSE06": 359}, "η": {"r²SCAN": 0.35, "LAK": 0.29, "HSE06": 0.34}}], "other_atoms_within_4_Å": {"columns": "the atom (and its neighbours), its distance from the defect in Å, C_Q in MHz in the perfect film in r²SCAN, the same here in r²SCAN, LAK and HSE06, and η here in r²SCAN", "rows": ["O 123 (In3) 1.92 5.58 4.84 4.58 5.07 0.24", "O 131 (In3) 2.25 -5.02 -4.76 -4.53 -4.95 0.70", "In 57 (5 O) 2.68 -255 -273 -270 -287 0.35", "In 18 (6 O) 2.82 -313 -289 -288 -306 0.55", "In 29 (5 O) 3.04 -89 -140 -138 -147 0.90", "O 165 (In3) 3.05 6.44 5.60 5.22 5.87 0.16", "In 67 (6 O, was 5 O) 3.14 -184 -208 -206 -219 0.67", "O 81 (In3) 3.19 4.07 3.24 3.04 3.40 0.36", "O 100 (In3) 3.22 4.96 4.62 4.19 4.91 0.67", "In 51 (6 O) 3.24 120 94 93 95 0.41", "O 118 (In4) 3.29 -2.06 -2.04 -1.89 -2.18 0.57", "O 146 (In4) 3.53 2.30 2.29 2.18 2.39 0.76", "O 141 (In4) 3.54 2.75 2.73 2.62 2.86 0.60", "In 59 (5 O) 3.60 -223 -197 -195 -211 0.77", "O 167 (In3) 3.61 5.14 5.00 4.56 5.32 0.24", "In 71 (6 O) 3.89 -86 -86 -84 -91 0.65", "In 54 (5 O) 3.90 -211 -195 -194 -209 0.18", "In 8 (6 O) 3.91 -140 128 126 137 0.44", "O 77 (In4) 3.97 3.15 3.11 2.90 3.30 0.82", "O 116 (In3) 3.98 4.82 5.45 5.06 5.69 0.29"]}, "run_times": ["r²SCAN ground state, with core levels and field gradients, in VASP, 2 runs (180 to 181 atoms): 461 to 542 s each on 16 vCPUs (Intel Xeon).", "LAK ground state, with core levels and field gradients, in VASP (181 atoms): 660 s on 16 vCPUs (Intel Xeon).", "HSE06 ground state, with core levels and field gradients, in VASP (181 atoms): 2,215 s on 16 vCPUs (AMD EPYC)."]}